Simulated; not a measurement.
{"title": "SiH₂Cl₂(g) → SiH₂Cl* + Cl*, at the two atoms of one dimer (bare Si and bare Si) on otherwise H-covered Si(001)-2×1, with one As atom just under the site", "sort": "dissociative adsorption", "process": "epitaxy on Si from the vapour, or its doping, pretreatment or contamination", "equation": "SiH₂Cl₂(g) → SiH₂Cl* + Cl*", "surface": "H-covered Si(001)-2×1, with one As atom just under the site: rows of dimers, eight to a cell. Each dangling bond bears H, except at the reacting site. The site is the two atoms of one dimer (Si and Si), which are bare. What it costs to uncover a site isn't counted. In the equation, * marks a group on the surface.", "molecules": ["dichlorosilane"], "series": [{"series": "dissociative adsorption, as a guest atom changes (reaction: SiH₂Cl₂(g) → SiH₂Cl* + Cl*; crystal: Si; face: (001)-2×1; cover of the other sites: H; at the two atoms of one dimer (bare Si and bare Si))", "what_changes": "a guest atom", "here": "with one As atom just under the site"}, {"series": "dissociative adsorption, as the reaction changes (crystal: Si; face: (001)-2×1; cover of the other sites: H; a guest atom: with one As atom just under the site; at the two atoms of one dimer (bare Si and bare Si))", "what_changes": "the reaction", "here": "SiH₂Cl₂(g) → SiH₂Cl* + Cl*"}], "method": {"slab": "The slab has 7 atomic layers, and was built at the bulk's r²SCAN+rVV10 lattice constants. Its lowest two layers are held, as is the underside's ending of H. The top's reconstruction and cover were chosen, and weren't tested against others. For this record DFT relaxed all but the 64 held atoms of the slab's 158 (Si₁₁₁AsH₄₆), in a periodic cell of 15.37 by 15.37 Å at 90° (2.36 nm²) that is 27.5 Å high.", "dft": "Plane-wave PAW DFT in our DFT code, with a cutoff of 510 eV (around which the plane waves fade out), the single k-point (0.25, 0.25), Gaussian smearing of 0.02 eV and a dipole correction. Each gas is one molecule in a box, at the same cutoff. Structures were converged on r²SCAN+rVV10's own forces, to 0.03 eV/Å unless a doubt says otherwise, by our optimiser, in which a learned potential only chooses the next point. Each energy is then a single point with a search for lower electronic states, magnetic ones included. The values in HSE06-D3(BJ), rev-vdW-DF2 and RPBE are such single points on r²SCAN+rVV10's structures, and not those methods' own minima or saddles. RPBE has no dispersion term, so can put a state that dispersion binds, as it does a large adsorbed molecule, far too high.", "search": "Paths were searched with the potential PET-MAD (PET-MAD-S 1.6, learned from r²SCAN without spin), with D3(BJ) added. From 2 choices of reacting atoms it relaxed 112 poses with the bonds half made, tried to climb from 18 of them to saddles, and drove the bonds from 10 other starts, and found 10 paths, repeats included. 2 of the lowest paths were then tried in DFT. The record gives one that runs downhill from the gas if there is one, and otherwise the lowest, preferring those without side reactions. Each saddle has a negative curvature in DFT, and was followed down on both sides. A lower path, or another reaction altogether, may exist. Any barrier between the gas and the path's start wasn't searched for in DFT.", "zero_point_terms": "They are harmonic, from the vibrations of 11 atoms at and around the reacting bonds, with all the others held. Each is for r²SCAN+rVV10's own states, and needn't suit a method whose value is between others.", "warnings": "The optimiser's points go through the program's interface for dynamics, which can warn of a trajectory's energy whenever the search jumps to an unrelated structure. A real change of electronic state at a given structure shows against its single point, and is then listed as a doubt."}, "known_errors": ["This sort of step missed our check against measurements. Against 3 measured activation energies of hydrides' and HCl's sticking on Si(001) and Ge(001), with zero-point terms added and the lowest of our mechanisms for each, r²SCAN+rVV10 was off by 0.33 eV on average (98% of their mean size), and too low in each. On the same structures the error was 0.26 eV (77%) in HSE06-D3(BJ), 0.21 eV (62%) in rev-vdW-DF2, 0.19 eV (57%) in RPBE. An apparent activation energy of sticking is only a rough measure of the saddle's energy from the gas.", "In 94 random steps of this kind, a second search with two to four times the tries found a path more than 0.1 eV lower, or one with no barrier, in 6, where barriers averaged 1.0 eV. Six slower ones hadn't ended, and neither search can find a mechanism that wasn't among its routes.", "On our structures, mostly of non-metals, VASP's single points repeated 133 of r²SCAN+rVV10's barriers to 0.008 eV on average (1% of their mean size), and 159 reaction energies to 0.012 eV (1%). A finer k-mesh moved such values by under 0.01 eV on average (under 1%), and by 0.17 eV at most.", "Energies are electronic ones, extrapolated to no smearing, with no zero-point, thermal or entropy terms and no spin–orbit coupling. They hold for this slab and coverage, and the slab's size wasn't varied for this case."], "doubts": ["Some of these results are doubtful; see the notes after them."], "reacting_bonds": {"site_and_mechanism": "SiH₂Cl goes to a surface Si atom and Cl to the other", "bonds_to_form": ["Si159–Si11", "Cl160–Si12"], "bonds_to_break": ["Si159–Cl160"]}, "outcome": "One saddle was found on the path.", "values": [{"quantity": "barrier", "definition": "The energy of the saddle less that of the adsorbed complex. The path itself starts 0.09 eV above the latter, and no barrier between those two was calculated.", "eV": {"r²SCAN+rVV10": 0.27, "HSE06-D3(BJ)": 0.3, "rev-vdW-DF2": 0.31, "RPBE": 0.42}, "agreement": "The slab's 3 methods with dispersion span 0.04 eV, or 15% of r²SCAN+rVV10's value.", "zero_point_term_to_add_eV": {"r²SCAN+rVV10": -0.01}}, {"quantity": "saddle's energy from the gas", "definition": "The energy of the saddle less that of the reactants apart. It's negative where the saddle lies below the gas's level.", "eV": {"r²SCAN+rVV10": -0.1, "HSE06-D3(BJ)": -0.25, "rev-vdW-DF2": -0.07, "RPBE": 0.66}, "agreement": "The slab's 3 methods with dispersion agree on the sign, and span 0.18 eV. RPBE, without dispersion, has the opposite sign to r²SCAN+rVV10.", "zero_point_term_to_add_eV": {"r²SCAN+rVV10": 0.0}}, {"quantity": "reverse barrier", "definition": "The energy of the saddle less that of the path's end.", "eV": {"r²SCAN+rVV10": 1.42, "HSE06-D3(BJ)": 1.38, "rev-vdW-DF2": 1.4, "RPBE": 1.45}, "agreement": "The slab's 3 methods with dispersion span 0.04 eV, or 3% of r²SCAN+rVV10's value.", "zero_point_term_to_add_eV": {"r²SCAN+rVV10": -0.02}}, {"quantity": "largest rise", "definition": "Each method's own largest rise from one state to a later one, between the reactants and the products, among the states that it calculated. In r²SCAN+rVV10 it's from the adsorbed complex to the saddle.", "eV": {"r²SCAN+rVV10": 0.27, "HSE06-D3(BJ)": 0.3, "rev-vdW-DF2": 0.31, "RPBE": 0.66}, "agreement": "The slab's 3 methods with dispersion span 0.04 eV, or 15% of r²SCAN+rVV10's value.", "zero_point_term_to_add_eV": {"r²SCAN+rVV10": -0.01}}, {"quantity": "adsorption energy", "definition": "The energy of the adsorbed complex less that of the reactants apart. It's negative where the gas binds, before it reacts. Only places near the reacting sites were searched.", "eV": {"r²SCAN+rVV10": -0.37, "HSE06-D3(BJ)": -0.55, "rev-vdW-DF2": -0.38, "RPBE": 0.24}, "agreement": "The slab's 3 methods with dispersion agree on the sign, and span 0.18 eV, or 49% of r²SCAN+rVV10's value. RPBE, without dispersion, has the opposite sign to r²SCAN+rVV10.", "zero_point_term_to_add_eV": {"r²SCAN+rVV10": 0.01}}, {"quantity": "reaction energy", "definition": "The energy of the path's end less that of the reactants apart. It's negative where the step releases energy. The product is the minimum in which this path ends, and may not be the lowest.", "eV": {"r²SCAN+rVV10": -1.52, "HSE06-D3(BJ)": -1.63, "rev-vdW-DF2": -1.48, "RPBE": -0.79}, "agreement": "The slab's 3 methods with dispersion agree on the sign, and span 0.15 eV, or 10% of r²SCAN+rVV10's value. RPBE, without dispersion, has the same sign as r²SCAN+rVV10.", "zero_point_term_to_add_eV": {"r²SCAN+rVV10": 0.02}}], "rate_constants": {"about": "log₁₀ of rates in s⁻¹ over one saddle at one site, by harmonic transition-state theory. Each takes its method's energies, and r²SCAN+rVV10's quantum vibrations of the atoms that the zero-point terms cover, with those under 50 cm⁻¹ raised to that. The spread is that of the methods with dispersion. It isn't the whole error, since tunnelling, other paths, anharmonic motion and the other atoms' entropy are left out. None is given where a barrier is too low for the theory, or from a molecule that the method binds by under 3kT. They haven't been checked against measurements, and aren't rates of growth or etching.", "tables": [{"of": "From the gas over the saddle. It's for a free site and an ideal gas at 1 Torr, and holds while adsorbed molecules mostly desorb again. None is given where they would mostly fill the site.", "rates": [{"celsius": 400, "log10_per_second": {"r²SCAN+rVV10": 1.4, "HSE06-D3(BJ)": 2.6, "rev-vdW-DF2": 1.3, "RPBE": -4.2}, "spread_in_decades": 1.3}, {"celsius": 600, "log10_per_second": {"r²SCAN+rVV10": 1.5, "HSE06-D3(BJ)": 2.4, "rev-vdW-DF2": 1.3, "RPBE": -2.9}, "spread_in_decades": 1.1}, {"celsius": 800, "log10_per_second": {"r²SCAN+rVV10": 1.5, "HSE06-D3(BJ)": 2.3, "rev-vdW-DF2": 1.4, "RPBE": -2.0}, "spread_in_decades": 0.9}, {"celsius": 1000, "log10_per_second": {"r²SCAN+rVV10": 1.6, "HSE06-D3(BJ)": 2.2, "rev-vdW-DF2": 1.5, "RPBE": -1.4}, "spread_in_decades": 0.7}]}, {"of": "From the adsorbed complex over the saddle. The molecule can desorb instead, so this doesn't rank gases by how readily they react.", "rates": [{"celsius": 400, "log10_per_second": {"r²SCAN+rVV10": 9.8, "HSE06-D3(BJ)": 9.6, "rev-vdW-DF2": 9.6, "RPBE": null}, "spread_in_decades": 0.2}, {"celsius": 600, "log10_per_second": {"r²SCAN+rVV10": 10.3, "HSE06-D3(BJ)": 10.1, "rev-vdW-DF2": 10.1, "RPBE": null}, "spread_in_decades": 0.2}, {"celsius": 800, "log10_per_second": {"r²SCAN+rVV10": 10.5, "HSE06-D3(BJ)": 10.4, "rev-vdW-DF2": 10.4, "RPBE": null}, "spread_in_decades": 0.1}, {"celsius": 1000, "log10_per_second": {"r²SCAN+rVV10": 10.7, "HSE06-D3(BJ)": 10.6, "rev-vdW-DF2": 10.6, "RPBE": null}, "spread_in_decades": 0.1}]}, {"of": "Backwards from the path's end over the saddle.", "rates": [{"celsius": 400, "log10_per_second": {"r²SCAN+rVV10": 1.6, "HSE06-D3(BJ)": 1.9, "rev-vdW-DF2": 1.7, "RPBE": 1.4}, "spread_in_decades": 0.3}, {"celsius": 600, "log10_per_second": {"r²SCAN+rVV10": 4.0, "HSE06-D3(BJ)": 4.3, "rev-vdW-DF2": 4.1, "RPBE": 3.9}, "spread_in_decades": 0.3}, {"celsius": 800, "log10_per_second": {"r²SCAN+rVV10": 5.6, "HSE06-D3(BJ)": 5.8, "rev-vdW-DF2": 5.6, "RPBE": 5.4}, "spread_in_decades": 0.2}, {"celsius": 1000, "log10_per_second": {"r²SCAN+rVV10": 6.6, "HSE06-D3(BJ)": 6.8, "rev-vdW-DF2": 6.7, "RPBE": 6.5}, "spread_in_decades": 0.2}]}]}, "notes": ["HSE06-D3(BJ)'s values are less sure, since the program warned of the saddle (dispersion reference change)."], "states": {"about": "All of these are r²SCAN+rVV10's, unless a key names another method. An atom's number is its place in the cell, and a bonded neighbour is any atom within about 1.3 times the sum of the covalent radii, which at a saddle can be a mere contact. Energies count from the surface before the step, with any arriving gas far away. An imaginary wavenumber is from DFT's curvature along a direction that the optimiser's model gave, so its size is a lower limit. Stiff vibrations are the harmonic ones above 1300 cm⁻¹, of the atoms around the reacting bonds alone. Bader's charges are left out where their basins were doubtful, and on a slab with covalent bonds between like atoms, where their signs can mislead. Löwdin's are on another scale, and are too positive by the electrons that their orbitals miss, as their mean shows. Atoms' moments are Hirshfeld's. A slab's gap and edges are those of the whole thin slab at its k-points, surface states and underside included, so they aren't the material's own. Those points omit Γ, so they can overstate even the slab's gap, and serve only to compare states. Where a molecule has no bound empty level, its LUMO is a state of its box. The dipole is the whole cell's, and is positive where its positive end is on top.", "in_order": [{"state": "the surface before the step", "is": "a minimum", "bonded_neighbours_Å": {"Si11": "Si27 2.41, Si12 2.43, As23 2.48", "Si12": "Si24 2.35, Si28 2.35, Si11 2.43"}, "loewdin_charges_e": {"Si11": -0.12, "Si12": 0.02, "mean of all atoms": 0.04}, "moments_muB": {"cell": 1.0, "Si12": 0.58}, "gap_eV": {"r²SCAN+rVV10": 1.09, "HSE06-D3(BJ)": 1.4}, "band_edges_from_the_vacuum_eV": {"r²SCAN+rVV10": {"highest_filled": -4.86, "lowest_empty": -3.77}, "HSE06-D3(BJ)": {"highest_filled": -5.0, "lowest_empty": -3.6}}, "dipole_e_Å": 0.05}, {"state": "the arriving gas", "is": "a molecule of SiH₂Cl₂", "lengths_Å": {"Si159–Cl160": 2.04}, "stiff_vibrations_per_cm": [2268, 2280], "bonded_neighbours_Å": {"Si159": "H162 1.47, H163 1.47, Cl160 2.04, Cl161 2.04", "Cl160": "Si159 2.04"}, "loewdin_charges_e": {"Si159": 0.97, "Cl160": -0.24, "mean of all atoms": 0.07}, "homo_lumo_gap_eV": {"r²SCAN+rVV10": 7.38, "HSE06-D3(BJ)": 8.03}}, {"state": "the adsorbed complex", "is": "a minimum off the path, the lowest that was found with the gas whole, which may lie at another site", "energy_eV": -0.37, "lengths_Å": {"Si159–Cl160": 2.05, "Si159–Si12": 3.53, "Si159–H153": 3.03}, "stiff_vibrations_per_cm": [2241, 2275], "bonded_neighbours_Å": {"Si12": "Si24 2.34, Si28 2.35, Si11 2.43", "H153": "Si9 1.49", "Si159": "H162 1.47, H163 1.48, Cl161 2.05, Cl160 2.05", "Cl160": "Si159 2.05"}, "loewdin_charges_e": {"Si12": 0.01, "H153": -0.05, "Si159": 0.91, "Cl160": -0.23, "mean of all atoms": 0.04}, "moments_muB": {"cell": 1.0, "Si12": 0.51}, "gap_eV": {"r²SCAN+rVV10": 1.06, "HSE06-D3(BJ)": 1.38}, "dipole_e_Å": -0.08}, {"state": "the path's start", "is": "a minimum", "energy_eV": -0.28, "lengths_Å": {"Si159–Si11": 3.76, "Cl160–Si12": 5.48, "Si159–Cl160": 2.04}}, {"state": "the saddle", "is": "a saddle", "energy_eV": -0.1, "lengths_Å": {"Si159–Si11": 2.69, "Cl160–Si12": 4.34, "Si159–Cl160": 2.1}, "angles_deg": {"Cl160–Si159–Si11": 86, "Si159–Cl160–Si12": 88}, "imaginary_wavenumber_per_cm": 33, "stiff_vibrations_per_cm": [2051, 2160], "bonded_neighbours_Å": {"Si11": "Si27 2.39, Si12 2.42, Si159 2.69, As23 2.45", "Si12": "Si24 2.34, Si28 2.35, Si11 2.42", "Si159": "H163 1.49, H162 1.50, Cl160 2.10, Cl161 2.11, Si11 2.69", "Cl160": "Si159 2.10"}, "loewdin_charges_e": {"Si11": 0.0, "Si12": 0.03, "Si159": 0.79, "Cl160": -0.28, "mean of all atoms": 0.04}, "moments_muB": {"cell": 1.0, "Si12": 0.59}, "gap_eV": {"r²SCAN+rVV10": 1.14, "HSE06-D3(BJ)": 1.47}, "dipole_e_Å": -0.39}, {"state": "the path's end", "is": "a minimum", "energy_eV": -1.52, "lengths_Å": {"Si159–Si11": 2.34, "Cl160–Si12": 2.09, "Si159–Cl160": 4.16}, "stiff_vibrations_per_cm": [2203, 2231], "bonded_neighbours_Å": {"Si11": "Si27 2.34, Si159 2.34, Si12 2.37, As23 2.47", "Si12": "Cl160 2.09, Si28 2.34, Si24 2.35, Si11 2.37", "Si159": "H163 1.48, H162 1.48, Cl161 2.07, Si11 2.34", "Cl160": "Si12 2.09"}, "loewdin_charges_e": {"Si11": 0.0, "Si12": 0.38, "Si159": 0.64, "Cl160": -0.25, "mean of all atoms": 0.04}, "moments_muB": {"cell": 1.0, "Si11": 0.13, "Si38": 0.11}, "gap_eV": {"r²SCAN+rVV10": 0.24, "HSE06-D3(BJ)": 0.41}, "dipole_e_Å": 0.08}]}, "structures": {"about": "Positions in Å of the reacting groups and the atoms that hold them, with the vacuum along +z. The slab is periodic in its plane, so two bonded atoms may be printed a cell apart. The minima and saddles are r²SCAN+rVV10's.", "the path's start": "Si11 8.30 7.69 15.33; Si12 10.69 7.71 14.91; As23 7.82 5.85 13.75; Si24 11.42 5.80 13.78; Si27 7.83 9.51 13.83; Si28 11.43 9.62 13.77; Si159 5.76 6.94 18.01; Cl160 7.38 6.26 19.04; Cl161 5.80 8.98 17.89; H162 5.77 6.35 16.65; H163 4.55 6.56 18.76", "the saddle": "Si11 8.31 7.70 15.21; Si12 10.71 7.71 14.93; As23 7.81 5.81 13.72; Si24 11.43 5.79 13.79; Si27 7.81 9.56 13.80; Si28 11.43 9.62 13.77; Si159 6.58 7.11 17.18; Cl160 8.23 6.30 18.20; Cl161 6.16 9.18 17.18; H162 6.02 6.32 16.03; H163 5.58 6.77 18.24", "the path's end": "Si11 8.52 7.80 15.04; Si12 10.89 7.73 14.96; As23 7.77 5.78 13.83; Si24 11.45 5.77 13.79; Si27 7.82 9.63 13.77; Si28 11.46 9.64 13.75; Si159 7.56 7.75 17.18; Cl160 11.71 7.69 16.88; Cl161 6.06 9.17 17.23; H162 6.92 6.44 17.47; H163 8.53 8.08 18.24"}, "notes_on_the_results": {"doubts": ["One of the potential's lowest adsorbed complexes reacted as DFT relaxed it, by this step or another, so there may be a way with no barrier, or a deeper well before the saddle."]}, "run_times": ["relaxations with the learned potential PET-MAD and D3(BJ) (158 atoms): 51 s on 8 vCPUs (AMD EPYC).", "r²SCAN+rVV10 relaxation in our DFT code, with the learned potential PET-MAD choosing the steps, 6 runs (158 to 163 atoms): 264 to 923 s each on 16 vCPUs (AMD EPYC).", "r²SCAN+rVV10 single point in our DFT code, with a search for lower electronic states, 9 runs (158 to 163 atoms): 174 to 455 s each on 16 vCPUs (AMD EPYC, Intel Xeon).", "search for the step's paths with the learned potential PET-MAD and D3(BJ) (163 atoms): 1,878 s on 16 vCPUs (Intel Xeon).", "r²SCAN+rVV10 relaxation of a molecule in our DFT code, with the learned potential PET-MAD choosing the steps (5 atoms): 17 s on 8 vCPUs (AMD EPYC).", "r²SCAN+rVV10 single point of a molecule in our DFT code, with a search for lower electronic states (5 atoms): 21 s on 8 vCPUs (AMD EPYC).", "r²SCAN+rVV10 search for saddles and their ends in our DFT code, with the learned potential PET-MAD choosing the steps (163 atoms): 4,196 s on 16 vCPUs (AMD EPYC).", "rev-vdW-DF2 single point of a molecule in our DFT code, with a search for lower electronic states (5 atoms): 11 s on 8 vCPUs (AMD EPYC).", "RPBE single point of a molecule in our DFT code, with a search for lower electronic states (5 atoms): 7 s on 8 vCPUs (AMD EPYC).", "HSE06-D3(BJ) single point of a molecule in our DFT code, with a search for lower electronic states (5 atoms): 16 s on 8 vCPUs (AMD EPYC).", "rev-vdW-DF2 single point in our DFT code, with a search for lower electronic states (158 atoms): 140 s on 16 vCPUs (AMD EPYC).", "RPBE single point in our DFT code, with a search for lower electronic states (158 atoms): 127 s on 16 vCPUs (AMD EPYC).", "HSE06-D3(BJ) single point in our DFT code, with a search for lower electronic states (158 atoms): 20 s on one H200.", "rev-vdW-DF2 single points on 3 structures in our DFT code, with a search for lower electronic states (163 atoms): 777 s on 16 vCPUs (AMD EPYC).", "RPBE single points on 3 structures in our DFT code, with a search for lower electronic states (163 atoms): 496 s on 16 vCPUs (AMD EPYC).", "HSE06-D3(BJ) single points on 3 structures in our DFT code, with a search for lower electronic states (163 atoms): 70 s on one H200.", "r²SCAN+rVV10 force constants by finite differences in our DFT code, 4 runs (158 to 163 atoms): 1,661 to 3,190 s each on 16 vCPUs (AMD EPYC, Intel Xeon).", "r²SCAN+rVV10 force constants by finite differences in our DFT code (5 atoms): 58 s on 8 vCPUs (AMD EPYC)."]}